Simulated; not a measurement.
{"formula": "CaAg2Au4Sn", "space_group": "R-3m", "property": "orbital make-up of the electronic states", "method": {"name": "r²SCAN, with Löwdin's projections of the states", "program": "our DFT code", "known_error": "In our tests on 61 crystals, our DFT code and VASP agreed within 0.05 eV on a centre and 1 point on a share nine times in ten, but another choice of orbitals often changes a share by 10 to 60% of itself, and typically moves a centre by 0.1 eV, or by 0.3 for an early metal's d and 0.7 for a metal's p."}, "notes": ["Our DFT code projects the states on free atoms' orbitals, made orthogonal by Löwdin's method, and our own script averages over energy, so counts and shares are approximate.", "A shell's centre is the mean energy of the middle 80% of its filled states, over all its element's atoms, and its marks are the means around their 10% and 90% points. Its count includes its share of the bonds, so a formally empty shell has one too.", "Energies are from the Fermi level, and states are counted down to −12 eV, or −17 for Sn 5s and Sn 5p. A shell may have gaps between its marks, so its centre is a mean and needn't be a level. Weight in a distant band can pull a mark far out, and the centre too.", "Densities of states are of both spins, and are converged to about 5%, except beside narrow peaks and in dips. Those at the Fermi level are averaged over about 0.1 eV, so beside a steep edge they take in its tail.", "The empty d shell of Ca is projected on for the shares, and not for the counts.", "The d shell of Ca is wide enough to take in part of the neighbours' states, so its weight at the Fermi level can be too high.", "These states are calculated without spin–orbit coupling, which would split Au 5d and Sn 5p."], "caution": "Some of these results are doubtful; see the notes after them.", "structure": {"cell": {"a": 4.836, "c": 23.284}, "sites": [["Ca", "3a", 0, 0, 0], ["Ag", "6c", 0, 0, 0.2564], ["Au", "6c", 0, 0, 0.1305], ["Au", "6c", 0, 0, 0.3796], ["Sn", "3b", 0, 0, 0.5]], "relaxed_in": "r²SCAN", "starting_structure": "a calculated one from the Alexandria database"}, "values": {"filled_shells": {"Ag 4d": {"electrons_per_atom": 9.9, "centre_eV": -4.69, "lower_mark_eV": -5.9, "upper_mark_eV": -3.4}, "Au 5d": {"electrons_per_atom": 9.8, "centre_eV": -4.6, "lower_mark_eV": -5.9, "upper_mark_eV": -3.3}, "Sn 5s": {"electrons_per_atom": 1.7, "centre_eV": -7.3, "lower_mark_eV": -9.8, "upper_mark_eV": -1.1}, "Sn 5p": {"electrons_per_atom": 3.0, "centre_eV": -4.0, "lower_mark_eV": -6.8, "upper_mark_eV": -0.8}}, "states_at_the_fermi_level_per_eV_per_atom": 0.24, "mean_states_per_eV_per_atom_in_ranges_from_the_fermi_level": {"−1.5 to 0 eV": 0.3, "−0.3 to 0 eV": 0.24, "0 to 0.3 eV": 0.26, "0 to 1.5 eV": 0.31}, "shares_at_the_fermi_level_percent": {"Ca 3d": 16, "Sn 5p": 14, "Au 5d": 9, "Ag 4d": 4, "Sn 5s": 3, "the rest": 53}, "states_at_the_fermi_level_per_eV_per_atom_of_its_element": {"Ca 3d": 0.3, "Ag 4d": 0.043, "Au 5d": 0.045, "Sn 5s": 0.068, "Sn 5p": 0.27}}, "ground_state": {"method": "r²SCAN", "program": "our DFT code", "energy_above_hull_meV_per_atom": 93, "magnetic_order": "none"}, "notes_on_the_results": {"notes": ["Within 1.5 eV of the Fermi level the density of states, per eV and atom and averaged over about 0.1 eV, is highest (0.40) at the upper end of that range. Within 1.5 eV of the Fermi level it is lowest (0.23) at −0.10 eV.", "The rest of the states lies in shells that aren't named, such as most elements' outer s, or in no orbital, as between the atoms. At the Fermi level it is so large that the named shells are a poor description. Most metals' empty p shells aren't projected on, so their neighbours' counts and shares take in part of that weight."]}, "run_times": {"this_property": ["Our DFT code, r²SCAN single point with density of states, 2 runs (8 atoms, 9×9×9 k-mesh, 16×16×16 k-mesh for the density of states): 26 to 28 s each on 16 vCPUs (AMD EPYC).", "Of these, the runs added for the analysis of the shells (methods run: r²SCAN) used 7.5 vCPU-minutes.", "Of these, the runs added for the analysis of the Fermi level (methods run: r²SCAN) used 6.9 vCPU-minutes.", "A calculation may also rest on runs that weren't added for it."]}}